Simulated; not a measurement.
{"formula": "C6H16BrN", "space_group": "P2_1", "property": "orbital make-up of the electronic states", "method": {"name": "r²SCAN+rVV10, with Löwdin's projections of the states", "program": "our DFT code", "known_error": "In our tests on 61 crystals, our DFT code and VASP agreed within 0.05 eV on a centre and 1 point on a share nine times in ten, but another choice of orbitals often changes a share by 10 to 60% of itself, and typically moves a centre by 0.1 eV, or by 0.3 for an early metal's d and 0.7 for a metal's p."}, "notes": ["Our DFT code projects the states on free atoms' orbitals, made orthogonal by Löwdin's method, and our own script averages over energy, so counts and shares are approximate.", "A shell's centre is the mean energy of the middle 80% of its filled states, over all its element's atoms, and its marks are the means around their 10% and 90% points. Its count includes its share of the bonds, so a formally empty shell has one too.", "What a shell has below the lowest energy that is counted, as in the 2s bands of N, O and F, is left out, so its count can be short.", "Energies are from the valence-band top, and states are counted down to −12 eV. A shell may have gaps between its marks, so its centre is a mean and needn't be a level. Weight in a distant band can pull a mark far out, and the centre too.", "The shares of the highest filled and the lowest empty state are means over any states that are degenerate with them. Those within 0.3 eV can differ, since a flatter band nearby can outweigh that state.", "These states are calculated without spin–orbit coupling, which would split Br 4p.", "The remaining notes are on the crystal's structure and ground state.", "In a crystal of molecules, the gap in r²SCAN+rVV10 was typically 35 to 45% narrower than by G₀W₀ in our tests."], "caution": "Some of these results are doubtful; see the notes after them.", "values": {"filled_shells": {"C 2p": {"electrons_per_atom": 3.1, "centre_eV": -4.26, "lower_mark_eV": -7.3, "upper_mark_eV": -2.6}, "H 1s": {"electrons_per_atom": 0.6, "centre_eV": -4.53, "lower_mark_eV": -8.9, "upper_mark_eV": -2.6}, "N 2p": {"electrons_per_atom": 3.6, "centre_eV": -7.03, "lower_mark_eV": -9.7, "upper_mark_eV": -2.8}, "Br 4p": {"electrons_per_atom": 5.7, "centre_eV": -0.17, "lower_mark_eV": -0.7, "upper_mark_eV": 0.0}}, "shares_within_0.3_eV_of_the_valence_band_top_percent": {"Br 4p": 91, "C 2p": 4, "N 2p": 2, "H 1s": 1, "the rest": 1}, "shares_within_0.3_eV_of_the_conduction_band_bottom_percent": {"H 1s": 45, "C 2p": 10, "N 2p": 1, "Br 4p": 1, "the rest": 43}, "shares_of_the_highest_filled_state_percent": {"Br 4p": 91, "C 2p": 5, "N 2p": 2, "H 1s": 1, "the rest": 1}, "shares_of_the_lowest_empty_state_percent": {"H 1s": 45, "C 2p": 10, "N 2p": 1, "the rest": 44}}, "structure": {"cell": {"a": 7.638, "b": 7.928, "c": 7.741, "beta": 116.28}, "sites": [["C", "2a", 0.0908, 0, 0.3418], ["C", "2a", 0.1093, 0.4412, 0.8043], ["C", "2a", 0.2607, 0.4559, 0.7284], ["C", "2a", 0.364, 0.5191, 0.147], ["C", "2a", 0.3845, 0.639, 0.3077], ["C", "2a", 0.3878, 0.3366, 0.2114], ["H", "2a", 0.0825, 0.1289, 0.388], ["H", "2a", 0.0615, 0.527, 0.0326], ["H", "2a", 0.1013, 0.3111, 0.8471], ["H", "2a", 0.1422, 0.9196, 0.4691], ["H", "2a", 0.1564, 0.6739, 0.9422], ["H", "2a", 0.1954, 0.9963, 0.2811], ["H", "2a", 0.2095, 0.3859, 0.5934], ["H", "2a", 0.2785, 0.5878, 0.6982], ["H", "2a", 0.2769, 0.6096, 0.3607], ["H", "2a", 0.2751, 0.3023, 0.2559], ["H", "2a", 0.3806, 0.2488, 0.1], ["H", "2a", 0.3652, 0.7698, 0.2587], ["H", "2a", 0.4029, 0.4062, 0.8288], ["H", "2a", 0.4709, 0.5509, 0.0942], ["H", "2a", 0.4698, 0.8223, 0.6652], ["H", "2a", 0.4699, 0.1259, 0.5734], ["N", "2a", 0.1658, 0.5473, 0.9822], ["Br", "2a", 0.1554, 0.9467, 0.8577]], "relaxed_in": "r²SCAN+rVV10", "starting_structure": "a measured one from the Crystallography Open Database"}, "ground_state": {"method": "r²SCAN+rVV10", "program": "our DFT code", "energy_above_hull_meV_per_atom": 50, "magnetic_order": "none"}, "notes_on_the_results": {"notes": ["The rest of the states lies in shells that aren't named, such as most elements' outer s, or in no orbital, as between the atoms. At the conduction-band bottom it is so large that the named shells are a poor description.", "The remaining notes are on the crystal's structure and ground state.", "Its volume ends 6% smaller than in the measured structure from which it began. The calculation leaves out thermal and zero-point expansion."]}, "run_times": {"this_property": ["Our DFT code, r²SCAN+rVV10 single point with density of states (48 atoms, 4×4×4 k-mesh, 448-point k-mesh for the density of states): 79 s on 16 vCPUs (AMD EPYC)."]}}